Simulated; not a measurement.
{"formula": "PuPt2GeH", "space_group": "Cmcm", "property": "orbital make-up of the electronic states", "method": {"name": "r²SCAN, with Löwdin's projections of the states", "program": "our DFT code", "known_error": "In our tests on 61 crystals, our DFT code and VASP agreed within 0.05 eV on a centre and 1 point on a share nine times in ten, but another choice of orbitals often changes a share by 10 to 60% of itself, and typically moves a centre by 0.1 eV, or by 0.3 for an early metal's d and 0.7 for a metal's p."}, "notes": ["Our DFT code projects the states on free atoms' orbitals, made orthogonal by Löwdin's method, and our own script averages over energy, so counts and shares are approximate.", "A shell's centre is the mean energy of the middle 80% of its filled states, over all its element's atoms, and its marks are the means around their 10% and 90% points. Its count includes its share of the bonds, so a formally empty shell has one too.", "Energies are from the Fermi level, and states are counted down to −12 eV, or −17 for Pu 6d, Ge 4s and Ge 4p. A shell may have gaps between its marks, so its centre is a mean and needn't be a level. Weight in a distant band can pull a mark far out, and the centre too.", "In reality the 5f states of Pu are much changed by spin–orbit coupling and by correlation, which are left out, so their figures are only a rough guide.", "Densities of states are of both spins, and are converged to about 5%, except beside narrow peaks and in dips. Those at the Fermi level are averaged over about 0.1 eV, so beside a steep edge they take in its tail.", "The rest of the states lies in shells that aren't named, such as most elements' outer s, or in no orbital, as between the atoms. Most metals' empty p shells aren't projected on, so their neighbours' counts and shares take in part of that weight.", "The d shell of Pu is wide enough to take in part of the neighbours' states, so its weight in the filled states and at the Fermi level can be too high.", "These states are calculated without spin–orbit coupling, which would split Pt 5d.", "The remaining notes are on the crystal's structure and ground state.", "A partly filled 5f shell has several states in r²SCAN, and a calculation can end in one that is up to 0.1 eV per atom above the lowest, with another gap and another ranking of the magnetic orders. In our tests, r²SCAN's volumes for metals with moments on plutonium ran from 6% too small to 10% too large.", "The ground state's moments on plutonium are the spins alone, without the orbital moments that spin–orbit coupling brings. The real moments on plutonium, and their order, may be quite different, and in many such metals they vanish.", "DFT can miss strong correlation in the 5f bands of plutonium, so the real states at the Fermi level may be quite different.", "r²SCAN can give a metal moments that are too large, or that the real one lacks, and can choose the wrong order."], "caution": "The crystal's structure or ground state is in some doubt; see the notes after the results.", "values": {"filled_shells": {"Pu 6d": {"electrons_per_atom": 2.3, "centre_eV": -3.69, "lower_mark_eV": -9.0, "upper_mark_eV": -0.6}, "Pu 5f": {"electrons_per_atom": 5.4, "centre_eV": -1.1, "lower_mark_eV": -2.1, "upper_mark_eV": -0.3}, "Pt 5d": {"electrons_per_atom": 9.0, "centre_eV": -3.79, "lower_mark_eV": -6.2, "upper_mark_eV": -1.9}, "Ge 4s": {"electrons_per_atom": 1.3, "centre_eV": -9.64, "lower_mark_eV": -11.1, "upper_mark_eV": -2.7}, "Ge 4p": {"electrons_per_atom": 2.8, "centre_eV": -4.25, "lower_mark_eV": -6.7, "upper_mark_eV": -0.8}, "H 1s": {"electrons_per_atom": 1.0, "centre_eV": -7.19, "lower_mark_eV": -8.1, "upper_mark_eV": -2.1}}, "states_at_the_fermi_level_per_eV_per_atom": 0.42, "mean_states_per_eV_per_atom_in_ranges_from_the_fermi_level": {"−1.5 to 0 eV": 0.87, "−0.3 to 0 eV": 0.52, "0 to 0.3 eV": 0.71, "0 to 1.5 eV": 0.53}, "shares_at_the_fermi_level_percent": {"Pu 5f": 49, "Pt 5d": 16, "Pu 6d": 13, "Ge 4p": 13, "Ge 4s": 2, "H 1s": 1, "the rest": 6}, "states_at_the_fermi_level_per_eV_per_atom_of_its_element": {"Pu 6d": 0.28, "Pu 5f": 1.02, "Pt 5d": 0.17, "Ge 4s": 0.038, "Ge 4p": 0.27, "H 1s": 0.027}}, "structure": {"cell": {"a": 4.029, "b": 10.996, "c": 7.196}, "sites": [["Pu", "4c", 0, 0.4449, 0.25], ["Pt", "8f", 0, 0.1576, 0.0525], ["Ge", "4c", 0, 0.7276, 0.25], ["H", "4a", 0, 0, 0]], "relaxed_in": "r²SCAN", "starting_structure": "a calculated one from the Alexandria database"}, "ground_state": {"method": "r²SCAN", "program": "our DFT code", "energy_above_hull_meV_per_atom": 36, "magnetic_order": "antiferromagnetic", "kind_of_order_is_decided_in_this_method": false}, "notes_on_the_results": {"notes": ["Within 1.5 eV of the Fermi level the density of states, per eV and atom and averaged over about 0.1 eV, is highest (1.36) at the lower end of that range. Within 1.5 eV of the Fermi level it is lowest (0.33) at +1.25 eV.", "The remaining notes are on the crystal's structure and ground state.", "The magnetic order is undecided, since the lowest states are too close to rank with confidence.", "A distortion to a lower symmetry shifts atoms by up to 0.02 Å, which is averaged out in the structure that is given."]}, "run_times": {"this_property": ["Our DFT code, r²SCAN single point with density of states (20 atoms, 243 k-points, 1,445-point k-mesh for the density of states, spin-polarised): 17 min on 16 vCPUs (Intel Xeon)."]}}